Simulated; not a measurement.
{"formula": "FeCo", "space_group": "Amm2", "property": "relaxed structure and formation energy", "method": {"name": "r²SCAN", "program": "dft", "known_error": "On magnetic metals in our tests, it missed measured formation enthalpies by 0.08 eV per atom and volumes by 2% on average. Its competing phases and elements may have used any of our builds. Put on one zero, their energies agreed within 0.13 meV per atom in nine of ten, but about one magnetic run in fifty ended in another state."}, "notes": ["A learned potential took the relaxation's first steps, and DFT finished it. No distortion of lower symmetry was looked for, except any that an order of spins or orbitals brings, so the crystal may be unstable against one.", "The hull is built from a list of measured and predicted phases of these elements, in the same method. Most of those were relaxed by a learned potential and then loosely by DFT, which in a few left the potential's cell as it was.", "In our tests the cohesive energies of 22 transition metals missed by 0.4 eV per atom on average, and a compound carries its elements' errors in proportion.", "The states at the Fermi level are averaged over about 0.1 eV.", "A label such as Fe1 counts that element's sites, in the structure's order.", "The formation energy is relative to ferromagnetic bcc Fe and ferromagnetic fcc Co (lower in r²SCAN than its usual form).", "r²SCAN puts the magnetic metals Cr, Fe and Co too low in energy beside many of their compounds, so one that has been made can seem unstable, most of all where that element is among its competing phases. In our tests, the formation energies of CoSb, Co₂P, Zr₂Co, HfCo₂, FeGe, FeSi and Cr₃Si lay about 0.1 to 0.2 eV per atom above measured ones, but those of Pt's alloys with Cr or Fe (CrPt₃, FePt, FePt₃ and Fe₃Pt) lay about as far below.", "r²SCAN can give a metal moments that are too large, or that the real one lacks, and can choose the wrong order."], "structure": {"cell": {"a": 3.998, "b": 3.997, "c": 8.541}, "sites": [["Fe", "2a", 0, 0, 0], ["Fe", "2a", 0, 0, 0.3275], ["Fe", "2b", 0.5, 0, 0.5029], ["Co", "2a", 0, 0, 0.6661], ["Co", "2b", 0.5, 0, 0.1679], ["Co", "2b", 0.5, 0, 0.836]], "relaxed_in": "r²SCAN", "before_relaxation": {"source": "a calculated one from the Alexandria database", "space_group": "Amm2", "cell": {"a": 4, "b": 4.001, "c": 8.569}, "sites": [["Fe", "2a", 0, 0, 0], ["Fe", "2a", 0, 0, 0.3311], ["Fe", "2b", 0.5, 0, 0.5026], ["Co", "2a", 0, 0, 0.6651], ["Co", "2b", 0.5, 0, 0.1668], ["Co", "2b", 0.5, 0, 0.8393]]}}, "values": {"formation_energy_eV_per_atom": -0.143, "energy_above_hull_meV_per_atom": 76, "cohesive_energy_eV_per_atom": 4.84, "band_gap_eV": 0.0, "states_at_fermi_level_per_eV_per_atom": 0.55, "unenhanced_sommerfeld_coefficient_mJ_per_K2_per_mol_of_atoms": 1.29, "density_g_per_cm3": 8.38, "volume_Å3_per_atom": 11.37, "magnetic_order": "ferromagnetic", "kind_of_order_is_decided_in_this_method": true, "net_moment_μB_per_formula_unit": 4.69, "dimensions_of_bonding": 3, "is_polar": true, "nearest_neighbours_Å": {"Fe–Co": 2.42}, "neighbours": {"Fe1": "7 Co (6 at 2.44 to 2.46 and 1 at 2.85 Å) and 7 Fe (2 at 2.48, 1 at 2.80 and 4 at 2.83 Å)", "Fe2": "9 Co (4 at 2.42 to 2.43 and 5 at 2.83 to 2.89 Å) and 5 Fe (2 at 2.48, 2 at 2.50 and 1 at 2.80 Å)", "Fe3": "8 Co (6 at 2.44 to 2.46 and 2 at 2.84 to 2.86 Å) and 6 Fe (2 at 2.50 and 4 at 2.83 Å)", "Co1": "8 Fe (6 at 2.43 to 2.45 and 2 at 2.85 to 2.89 Å) and 6 Co (2 at 2.47 and 4 at 2.83 Å)", "Co2": "7 Fe (6 at 2.42 to 2.46 and 1 at 2.86 Å) and 7 Co (2 at 2.46, 4 at 2.83 and 1 at 2.84 Å)", "Co3": "9 Fe (4 at 2.44 to 2.46 and 5 at 2.83 to 2.84 Å) and 5 Co (2 at 2.46, 2 at 2.47 and 1 at 2.84 Å)"}, "lowest_mixture_of_other_formulas": [{"formula": "Fe9Co7", "space_group": "Pm-3m", "share_of_atoms": 0.533, "formation_energy_eV_per_atom": -0.205, "structure_is_from": "the Materials Project"}, {"formula": "Fe3Co4", "space_group": "I4/mmm", "share_of_atoms": 0.467, "formation_energy_eV_per_atom": -0.189, "structure_is_from": "Alexandria"}], "energy_above_that_mixture_meV_per_atom": 54}, "measured": ["Measured on FeCo (phase not stated): band gap 0 eV (metallic, no gap).", "Measured on CoFe (wairauite, Pm-3m): density 8.2 g/cm³.", "Measured on CoFe (wairauite, Pm-3m): density 8.23 g/cm³ (calculated from X-ray cell).", "Measured on FeCo (phase not stated): density 8031 kg/m³.", "Measured on FeCo (CuZn type, Pm-3m): saturation moment per atom 2.35 μB (0 K, ordered state).", "Measured on CoFe (CsCl type (B2), Pm-3m): saturation moment per atom 2.35 μB (atomically ordered).", "Measured on FeCo (ordered CsCl type, Pm-3m): saturation moment per atom 2.5 μB (298 K, atomically ordered, approximate value).", "Measured on FeCo (Pm-3m): volume 11.66 Å³/atom (diffraction)."], "notes_on_the_results": {"notes": ["The crystal lies 76 meV per atom above another structure of this formula, a measured one (COD 9004229) in space group Pm-3m. That structure has a formation energy of −0.219 eV per atom and 11.4 Å³ per atom, and is listed with 2 atoms in its primitive cell. On its own mesh of k-points, that structure's gap is zero in r²SCAN."]}, "run_times": {"relaxation_and_ground_state": ["The learned potential PET-OMat, first guess at the structure, which DFT may not use (6 atoms): 9 s on 4 vCPUs (AMD EPYC).", "r²SCAN single point, 35 runs: from 13 s (6 atoms, 144 k-points, spin-polarised) to 95 s (6 atoms, 600 k-points, spin-polarised, light settings) on 4 vCPUs (Intel Xeon), summing to 30 min.", "r²SCAN single point, 16 runs (spin-polarised): from 8 s (12 atoms, 300 k-points, light settings) to 40 s (12 atoms, 648 k-points) on 16 vCPUs, summing to 5.3 min.", "r²SCAN relaxation, 4 runs (spin-polarised): from 17 s (12 atoms, 294 k-points, 6 steps) to 46 s (6 atoms, 640 k-points, 6 steps) on 16 vCPUs, summing to 2.2 min.", "r²SCAN single point with band energies (6 atoms, 1,440 k-points, bands at 499 k-points, spin-polarised): 70 s on 16 vCPUs (Intel Xeon).", "Together these used 4.3 vCPU-hours."]}}